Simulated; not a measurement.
{"formula": "Li4AgCu3F12", "space_group": "Im-3", "property": "relaxed structure and formation energy", "method": {"name": "r²SCAN+U (U = 3 eV on Cu)", "program": "dft", "known_error": "On oxides, oxysalts and halides of mono- and divalent Cu in our tests, each left out of the fit of its elements' energies, it missed measured formation enthalpies by 0.02 eV per atom on average. Its competing phases and elements may have used any of our builds. Put on one zero, their energies agreed within 0.13 meV per atom in nine of ten, but about one magnetic run in fifty ended in another state."}, "notes": ["A learned potential took the relaxation's first steps, and DFT finished it. No distortion of lower symmetry was looked for, except any that an order of spins or orbitals brings, so the crystal may be unstable against one.", "The hull is built from a list of measured and predicted phases of these elements, in the same method. Most of those were relaxed by a learned potential and then loosely by DFT, which in a few left the potential's cell as it was.", "The energies of the metals with a U, and of O₂, F₂ and Cl₂, each have a shift that is fitted to measured formation enthalpies.", "The states at the Fermi level are averaged over about 0.1 eV.", "The formation energy is relative to bcc Li, fcc Ag, Cu's fitted energy and F₂'s fitted energy.", "Our list of phases has no other structure of this formula, so none was compared.", "r²SCAN+U can choose the wrong magnetic order, or give one to a crystal that really has none."], "caution": "Some of these results are doubtful; see the notes after them.", "structure": {"cell": {"a": 7.357}, "sites": [["Li", "8c", 0.25, 0.25, 0.25], ["Ag", "2a", 0, 0, 0], ["Cu", "6b", 0, 0.5, 0.5], ["F", "24g", 0, 0.1735, 0.3142]], "relaxed_in": "r²SCAN+U (U = 3 eV on Cu)", "before_relaxation": {"source": "a calculated one from the Alexandria database", "space_group": "Im-3", "cell": {"a": 7.545}, "sites": [["Li", "8c", 0.25, 0.25, 0.25], ["Ag", "2a", 0, 0, 0], ["Cu", "6b", 0, 0.5, 0.5], ["F", "24g", 0, 0.1707, 0.319]]}}, "values": {"formation_energy_eV_per_atom": -2.277, "energy_above_hull_meV_per_atom": 43, "band_gap_eV": 0.0, "states_at_fermi_level_per_eV_per_atom": 0.48, "unenhanced_sommerfeld_coefficient_mJ_per_K2_per_mol_of_atoms": 1.14, "density_g_per_cm3": 4.62, "volume_Å3_per_atom": 9.95, "magnetic_order": "ferrimagnetic", "kind_of_order_is_decided_in_this_method": false, "net_moment_μB_per_formula_unit": 2.0, "dimensions_of_bonding": 3, "is_polar": false, "nearest_neighbours_Å": {"Cu–F": 1.87, "Li–F": 1.98, "Ag–F": 2.64}, "neighbours": {"Li": "6 F at 1.98 Å [LiF₆ octahedron]", "Ag": "12 F at 2.64 Å [AgF₁₂ icosahedron]", "Cu": "4 F at 1.87 Å [CuF₄ square, angles 86 to 94°]", "F": "1 Cu at 1.87 Å, 2 Li at 1.98 Å and 1 Ag at 2.64 Å"}, "shortest_distances_of_other_pairs_Å": {"Li–Ag": 3.19, "Li–Cu": 3.19, "Li–Li": 3.68, "Ag–Cu": 3.68, "Cu–Cu": 3.68}, "lowest_mixture_of_other_formulas": [{"formula": "CuF2", "space_group": "P2_1/c", "share_of_atoms": 0.45, "formation_energy_eV_per_atom": -1.878, "structure_is_from": "the Materials Project"}, {"formula": "LiF", "space_group": "Fm-3m", "share_of_atoms": 0.4, "formation_energy_eV_per_atom": -3.182, "structure_is_from": "the Materials Project"}, {"formula": "AgF2", "space_group": "Pbca", "share_of_atoms": 0.15, "formation_energy_eV_per_atom": -1.342, "structure_is_from": "the Materials Project"}], "energy_above_that_mixture_meV_per_atom": 43}, "notes_on_the_results": {"notes": ["Through its 6 F, Li shares faces with 2 Ag, and corners with 6 Li (Li–F–Li 136°) and 6 Cu. Through its 12 F, Ag shares faces with 8 Li, and edges with 6 Cu. Through its 4 F, Cu shares edges with 2 Ag, and corners with 8 Li.", "The magnetic order is undecided, since the lowest states are too close to rank with confidence.", "Occupations of the d shells' natural orbitals, out of 1 for each spin, with U = 3 eV on Cu: Cu, majority 1.00 × 2, 0.99, 0.98, 0.93 and minority 1.00 × 2, 0.99, 0.98, 0.27.", "The electrons with a U may settle in several states, and this is the lowest that a search found in this cell.", "Its Fermi level lies less than 0.1 eV below a gap of about 2.9 eV, with 1 hole between them for every 20 atoms. A functional without exact exchange, or a high symmetry, can spread out a carrier that the real crystal traps.", "The crystal comes out as a metal with its U, which suits insulators: a U favours moments, and an order of charges or orbitals that would open a gap can be missed."]}, "run_times": {"relaxation_and_ground_state": ["The learned potential PET-MAD, first guess at the structure, which DFT may not use (20 atoms): 10 s on 4 vCPUs (Intel Xeon).", "r²SCAN+U single point, 15 runs (20 atoms): from 8 s (5×5×5 k-mesh, light settings) to 25 s (4×4×4 k-mesh, spin-polarised, light settings) on 4 vCPUs (Intel Xeon), summing to 4.4 min.", "r²SCAN+U single point, 8 runs (spin-polarised, light settings): from 11 s (20 atoms, 5×5×5 k-mesh) to 20 s (20 atoms, 4×4×4 k-mesh) on 16 vCPUs (Intel Xeon), summing to 2.0 min.", "r²SCAN+U search for the lowest filling of the orbitals, 2 runs (20 atoms, 3×3×3 k-mesh, spin-polarised, light settings): 15 to 19 s each on 4 vCPUs (Intel Xeon).", "r²SCAN+U relaxation, 3 runs (spin-polarised): from 18 s (20 atoms, 8×8×8 k-mesh, 2 steps) to 41 s (40 atoms, 256 k-points, 2 steps) on 16 vCPUs (Intel Xeon), summing to 80 s.", "r²SCAN+U single point with band energies, 2 runs (20 atoms, 8×8×8 k-mesh, spin-polarised): 12 s (bands at 21 k-points) and 28 s (bands at 90 k-points) on 16 vCPUs (Intel Xeon).", "Together these used 84 vCPU-minutes."]}}